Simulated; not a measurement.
{"formula": "La3Au2Ge2", "space_group": "C2/m", "property": "electric field gradients and quadrupole couplings", "method": {"name": "r²SCAN", "program": "dft", "known_error": "These runs use's own PAW data, which differ from the ground state's."}, "notes": ["The gradients are for atoms at rest. Vzz is the tensor's principal value of largest size. A coupling is the size of eQVzz/h, for the isotope's tabulated quadrupole moment Q (Stone, IAEA, INDC(NDS)-0833, 2021). A site's number counts its element's sites in the structure's order.", "Spin–orbit coupling is left out, which can move the gradients at and beside Au. In our tests it moved some heavy elements' by next to nothing, and Bi's in Bi₂Se₃ by over half."], "caution": "Some of these results are doubtful; see the notes after them.", "structure": {"cell": {"a": 11.286, "b": 4.583, "c": 7.571, "beta": 109.08}, "sites": [["La", "2a", 0, 0, 0], ["La", "4i", 0.1737, 0, 0.6423], ["Au", "4i", 0.3221, 0, 0.0742], ["Ge", "4i", 0.4557, 0, 0.6447]], "relaxed_in": "r²SCAN", "starting_structure": "a calculated one from the Alexandria database"}, "values": {"sites": {"La1": {"Vzz_1e21_V_per_m2": 6.45, "asymmetry": 0.45, "isotope": "139La", "quadrupole_coupling_size_MHz": 32.1, "highest_NQR_line_MHz": 6.74}, "La2": {"Vzz_1e21_V_per_m2": -5.29, "asymmetry": 0.83, "isotope": "139La", "quadrupole_coupling_size_MHz": 26.3, "highest_NQR_line_MHz": 5.23}, "Au": {"Vzz_1e21_V_per_m2": 35.7, "asymmetry": 0.36, "Vzz_axis": "at 81° to its shortest bond (to Ge)", "isotope": "197Au", "quadrupole_coupling_size_MHz": 473, "highest_NQR_line_MHz": 241}, "Ge": {"Vzz_1e21_V_per_m2": 9.93, "asymmetry": 0.7, "isotope": "73Ge", "quadrupole_coupling_size_MHz": 47.0, "highest_NQR_line_MHz": 7.53}}}, "ground_state": {"method": "r²SCAN", "program": "dft", "energy_above_hull_meV_per_atom": 56, "magnetic_order": "none"}, "notes_on_the_results": {"notes": ["By Löwdin's projections in the DFT code, Au's d orbitals hold 9.58 electrons, and dxy + dx²−y² − (dxz + dyz)/2 − dz² is −0.02, with z along the axis of Vzz. These counts move charge from anions to cations, so they compare only between sites with like neighbours, and to about 0.03 electron. A positive imbalance makes Vzz more positive, but uneven p orbitals, which aren't counted, often outweigh it.", "The gradient at Au is less sure than the known error says. Those of linear gold(I) were 11 to 38% too small, and those of square-planar gold(III) up to 1.9 mm/s off, most of all where the measured one is near zero.", "At La1, La2 and Ge, a coarser mesh of k-points may change the gradient by up to a quarter, or by 0.04 × 10²¹ V/m² where it is small.", "Where the asymmetry is near 1, Vzz's sign and axis say little."]}, "run_times": {"this_property": ["r²SCAN single point with electric field gradients (7 atoms, 2,304 k-points): 89 s on 16 vCPUs (Intel Xeon).", "r²SCAN single point with electric field gradients on a coarser k-mesh as a check (7 atoms, 972 k-points): 61 s on 4 vCPUs (Intel Xeon).", "r²SCAN single point (7 atoms, 576 k-points): 18 s on 16 vCPUs (AMD EPYC).", "Together these used 33 vCPU-minutes."]}}